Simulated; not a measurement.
{"formula": "C28H40O2", "space_group": "P-1", "property": "refractive index and optical absorption", "method": {"name": "r²SCAN+rVV10 by independent particles, moved to HSE06's gap, without excitons, local fields, phonons or spin–orbit coupling", "program": "dft", "known_error": "In our tests on three crystals of molecules or rare-gas atoms the refractive index was 6 to 9% too high, partly because their relaxed cells are denser than the measured ones."}, "notes": ["Local fields, which are strong in a molecule or a molecular ion, would lower the index most along its bonds, and can halve the birefringence, though they hardly changed a carbonate's.", "The onsets rest on HSE06's gap, which is too narrow in such crystals, and leave out excitons, which lower a real edge and so take back much of that error, or reverse it. In our two tests, that gap lay 0.3 and 0.4 eV above the measured edge of absorption.", "Coordinates of k are in the reciprocal axes of the conventional cell."], "caution": "The crystal's structure or ground state is in some doubt; see the notes after the results.", "values": {"refractive_index_at_long_wavelengths": 1.92, "electronic_permittivity": 3.86, "refractive_index_at_589_nm": 3.37, "refractive_index_at_589_nm_by_polarisation": {"at 43° from a": 1.58, "at 24° from c": 1.71, "at 34° from b": 6.81}, "birefringence_at_long_wavelengths": 0.975, "birefringence_at_589_nm": 5.23, "abbe_number": null, "onset_of_direct_absorption_at_1_per_μm_eV": 2.11, "onset_above_band_gap_eV": 0.12, "onset_of_direct_absorption_at_10_per_μm_eV": 2.14, "direct_absorption_at_589_nm_per_μm": 0.82, "efficiency_of_an_ideal_solar_cell_0.5_μm_thick_by_direct_absorption_percent": 9.7}, "structure": {"cell": {"a": 5.952, "b": 10.063, "c": 10.193, "alpha": 81.27, "beta": 76.71, "gamma": 79.46}, "sites": [["C", "2i", -0.0076, 0.2856, 0.3052], ["C", "2i", 0.0074, 0.3807, 0.4053], ["C", "2i", 0.0575, 0.2002, 0.7821], ["C", "2i", 0.0621, 0.139, 0.3676], ["C", "2i", 0.149, 0.3159, 0.1668], ["C", "2i", 0.1552, 0.233, 0.0574], ["C", "2i", 0.2632, 0.6934, 0.7102], ["C", "2i", 0.2808, 0.4172, 0.14], ["C", "2i", 0.3067, 0.1844, 0.8077], ["C", "2i", 0.3056, 0.265, 0.9229], ["C", "2i", 0.3979, 0.0328, 0.8426], ["C", "2i", 0.4372, 0.3655, 0.9065], ["C", "2i", 0.4321, 0.4473, 0.0113], ["C", "2i", 0.4642, 0.2345, 0.6751], ["H", "2i", 0.0124, 0.6922, 0.2389], ["H", "2i", 0.0551, 0.879, 0.534], ["H", "2i", 0.048, 0.5128, 0.6295], ["H", "2i", 0.0596, 0.8454, 0.1315], ["H", "2i", 0.0637, 0.15, 0.6931], ["H", "2i", 0.0497, 0.065, 0.303], ["H", "2i", 0.1088, 0.6445, 0.4978], ["H", "2i", 0.1838, 0.37, 0.4241], ["H", "2i", 0.2407, 0.1235, 0.3842], ["H", "2i", 0.2881, 0.7587, 0.7798], ["H", "2i", 0.2884, -0.0113, 0.9332], ["H", "2i", 0.2744, 0.4772, 0.2203], ["H", "2i", 0.3165, 0.5875, 0.7481], ["H", "2i", 0.3758, 0.7156, 0.6111], ["H", "2i", 0.3957, -0.0222, 0.7584], ["H", "2i", 0.4086, 0.3415, 0.6408], ["H", "2i", 0.3533, 0.7786, 0.3159], ["H", "2i", 0.4561, 0.1741, 0.5964], ["H", "2i", 0.4224, 0.9804, 0.1437], ["H", "2i", 0.4495, 0.6143, 0.1909], ["O", "2i", 0.039, 0.1395, 0.0781]], "relaxed_in": "r²SCAN+rVV10", "starting_structure": "a measured one from the Crystallography Open Database"}, "ground_state": {"method": "r²SCAN+rVV10", "program": "dft", "energy_above_hull_meV_per_atom": 113, "magnetic_order": "none"}, "notes_on_the_results": {"notes": ["Every transition is moved up by 0.60 eV, which makes the least direct gap 2.04 eV, as in HSE06. The band gap in HSE06 is 1.98 eV, and without phonons nothing is absorbed between the two.", "The transition across r²SCAN+rVV10's least direct gap, at the zone-boundary point k = (0.5, 0, 0.5), is forbidden or nearly so: its Kane energy 2|p|²/m is under 0.01 eV. The first transition at that point whose mean Kane energy is 1 eV or more lies 0.11 eV higher.", "Some polarisation reaches 1 per μm at 2.09 eV, and each has done so by 2.92 eV. But they don't all reach it at once until 4.70 eV.", "Up to 9 eV, the mean ε₂, smoothed by 0.1 eV, has 6 peaks, of which the lowest in energy and the most prominent are 15 at 2.2 eV, 0.66 at 5.0 eV, 2.3 at 5.8 eV and 1.3 at 7.3 eV.", "Light of 589 nm lies above the direct gap, so the index there is the real part of a complex one, which we haven't tested and which can change fast with the wavelength. The mean index doesn't rise from 656 nm to 486, where it is 2.43 and 1.10, so it has no Abbe number.", "The mean indices, the absorption, its onsets and the efficiency are from n and k averaged over the three principal polarisations, whose permittivities are the eigenvalues of the complex tensor. The electronic permittivity is the mean of those eigenvalues in the static limit, and so needn't be the mean index squared. At 589 nm the three polarisations have indices of 1.58, 1.71 and 6.81, and coefficients 4πk/λ of 0.04, 0.05 and 2.4 per μm. The onsets that are given for single polarisations are for linear ones, which needn't be these. Where the polarisations differ much, a real film or powder can be far from their mean, depending on its grains' size and orientation.", "Sunlight (AM1.5G) offers 14.9 mA/cm² above the band gap of 1.98 eV, of which a film 500 nm thick on a mirror, with no reflection at its front, absorbs 6.3 by direct transitions. With only the radiative loss of a perfect absorber with that gap, a film's efficiency would be 9.7%.", "At photon energies where a polarisation has a negative ε₁ and an ε₂ under 0.05, it reflects light and hardly absorbs it, so its k counts as zero in the absorption, the onsets and the efficiency. That holds for a uniform film, and for these smeared lines, which have no far tails. Lines with tails could absorb much of that light, and so could a film of very fine grains, unless all three ε₁ are negative. Counting that k would raise the efficiency from 9.7 to 18.2%. Part of the solar current comes from photon energies at which a polarisation has a negative ε₁, and a flat face would reflect over 90% of its light. Leaving those k out would lower the efficiency from 9.7 to 7.6%.", "The remaining notes are on the crystal's structure and ground state.", "Its volume ends 9% smaller than in the measured structure from which it began. The calculation leaves out thermal and zero-point expansion.", "In our tests on crystals of molecules, so narrow a gap in r²SCAN+rVV10 was typically 25 to 40% narrower than HSE06's, which may itself be too narrow."]}, "run_times": {"this_property": ["HSE06 single point with band energies (70 atoms, 20 k-points, bands at 7 k-points): 31 s on 32 vCPUs (AMD EPYC).", "r²SCAN+rVV10 single point with independent-particle optics (70 atoms, 40 k-points, 235 bands, k·p interpolation between the k-points): 38 s on 16 vCPUs (Intel Xeon).", "r²SCAN+rVV10 single point with independent-particle optics (70 atoms, 40 k-points, 1 k-point for the optics, 82 empty bands): 31 s on 16 vCPUs (Intel Xeon).", "Together these used 35 vCPU-minutes."]}}